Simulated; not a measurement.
{"material": "ZrRh₃ on GaN(0001)", "family": "contacts to nitride semiconductors", "design": {"semiconductor": "GaN", "face": "(0001)", "contact": "ZrRh3"}, "name": "ZrRh₃ on GaN(0001)", "semiconductor": "GaN", "semiconductor_face": "(0001)", "contact": "ZrRh3", "contact_structure": "relaxed from COD 1539035", "contact_space_group": "Pm-3m", "spin": "none, so any magnetic order is left out", "terminating_element": null, "segregated_element": null, "method": "Periodic cells of alternating semiconductor and contact, each with two interfaces and its own orientation of the contact, which takes the strain. The learned potential PET-MAD chose each cell's endings and arrangement. Our DFT code then relaxed all but the semiconductor's middle in r²SCAN (PAW, 480 eV). A barrier joins r²SCAN's Fermi level to the bulk's HSE06 band edges through the electrostatic potential in that middle, with spin–orbit coupling in the valence edge. It is the named face's, and the interface energy is the mean of that face's and the opposite one's. The interface energy is against the bulk semiconductor and the strained contact, whose strain energy is the learned potential's, at the chemical potentials given, which are in the middle of any range that is left free, and against the pure element for any added atoms. That with no reservoir has each cell at the potentials that favour it least, of those that the two crystals allow. A relaxation has settled once its forces are under 0.12 eV/Å and the next step promises under 0.03 eV, or once they are under 0.35 eV/Å and two steps have gained under 0.03 eV.", "check_against_measurements": {"summary": "This method failed its comparison with measurements on such contacts. Against published electron barriers of 13 contacts on GaN and AlN, it was 1.16 eV off (root mean square), though studies of n-type and p-type layers differ by more than that among themselves. Within one study, the difference between two contacts was 1.00 eV off, which is worse than the 0.42 eV of predicting none. AlGaN₂, BN, most compounds and interface energies are unchecked. That comparison came before the search was made to favour stoichiometric faces, and a rerun of most of its cases was still worse than predicting none. The calculated gaps of GaN and AlN are 3.15 and 5.61 eV, against a measured 3.43 (Liu et al., MRS Proceedings) and 6.02 (Physical Review B 82, 075208, 2010). So these values are this method's, and aren't known to be a real contact's.", "properties": {}}, "notes": ["with one cell, the barrier is that of the arrangement found, and another search could give a different one", "on this polar face the barrier is rough, as the potential's slope in the semiconductor's middle is followed in a straight line to the face", "every interface is clean and at 0 K; the search lets the outer 3 to 4 Å of each crystal mix, which for a reactive metal can take up most or all of the contact, as that may be only 11 Å thick", "the search is short and can miss the lowest arrangement, and the barriers have no image lowering or band bending", "the k-mesh is shifted to leave out the zone's centre, so states at a band's very edge aren't sampled; a negative barrier means that the Fermi level lies in the band, and its size is rough", "VASP supplied the band edges' small steps from the k-mesh to the true extrema, and the spin–orbit shift", "in choosing the cells, any more or less N than a stoichiometric face has was priced at whichever end of the semiconductor's range of chemical potentials favours it least", "the search could add or remove outer atoms, so the element that meets the contact needn't be the one that usually ends this face"], "electron_barrier_eV": 1.41, "hole_barrier_eV": 1.74, "hse06_band_gap_eV": 3.15, "interface_energy_J_per_m2": 1.24, "interface_energy_with_no_reservoir_J_per_m2": 1.63, "values_are": "means over the cells", "cells_without_a_result": 0, "barrier_standard_error_eV": 0.27, "barrier_standard_error_is": "from the 0.27 eV by which such a contact's cells usually scatter", "chemical_potentials_against_the_elements_eV": {"Ga": -0.65, "N": -0.65, "Zr": -1.49, "Rh": -0.5}, "cells": [{"contact_face": "(111)", "contact_strains_percent": [-0.6, -0.6], "area_angstrom2": 26.4, "formula": "Ga26N24Rh18Zr6", "electron_barrier_eV": 1.41, "hole_barrier_eV": 1.74, "interface_energy_J_per_m2": 1.24, "rough_electron_barrier_at_the_opposite_face_eV": 2.13, "k_mesh": [6, 6, 1], "largest_force_eV_per_angstrom": 0.035, "relaxation_settled": true, "thickest_mixed_layer_angstrom": 0.0, "contact_atoms": 24, "contact_atoms_over_3.6_angstrom_from_the_semiconductors": 16, "structure_from_the_learned_potential": {"lattice_angstrom": [[0.0, 5.523, 0.0], [-4.783, -2.761, 0.0], [-1.611, 0.926, 36.273]], "species": ["Zr", "Rh", "Rh", "Rh", "Rh", "Rh", "Rh", "Zr", "Ga", "Ga", "N", "N", "N", "Ga", "Ga", "Ga", "N", "N", "N", "Ga", "Ga", "Ga", "N", "N", "N", "Ga", "Ga", "Ga", "N", "N", "N", "Ga", "Ga", "Ga", "N", "N", "N", "Ga", "Ga", "Ga", "N", "N", "N", "Ga", "Ga", "Ga", "N", "N", "N", "Ga", "Ga", "Ga", "N", "N", "Ga", "Ga", "Ga", "N", "Zr", "Rh", "Rh", "Rh", "Rh", "Rh", "Rh", "Zr", "Zr", "Rh", "Rh", "Rh", "Zr", "Rh", "Rh", "Rh"], "cartesian_positions_angstrom": [[-1.593, -0.921, -14.089], [-3.972, 3.198, -14.037], [-1.616, 1.838, -14.036], [-3.973, 0.477, -14.036], [-3.21, -0.924, -11.792], [-0.785, 0.477, -11.79], [-0.784, 3.197, -11.79], [-3.187, 1.838, -11.645], [-1.592, -0.924, -9.944], [0.002, 1.833, -9.921], [-3.186, 1.84, -8.165], [-1.591, -0.921, -8.051], [0.003, 1.841, -8.039], [-3.182, 0.066, -7.464], [-4.724, 2.724, -7.463], [-1.651, 2.732, -7.463], [-3.186, 0.001, -5.505], [0.002, -0.0, -5.505], [-1.594, 2.762, -5.505], [0.002, 1.841, -4.876], [-1.592, -0.92, -4.874], [-3.187, 1.841, -4.866], [0.0, 1.841, -2.917], [-1.594, -0.92, -2.917], [-3.188, 1.841, -2.917], [-3.188, 0.0, -2.277], [0.0, 0.0, -2.277], [-1.594, 2.761, -2.277], [-3.188, 0.0, -0.32], [0.0, 0.0, -0.32], [-1.594, 2.761, -0.32], [0.0, 1.841, 0.32], [-1.594, -0.92, 0.32], [-3.188, 1.841, 0.32], [0.0, 1.841, 2.277], [-1.594, -0.92, 2.277], [-3.188, 1.841, 2.277], [-3.188, 0.0, 2.917], [0.0, 0.0, 2.917], [-1.594, 2.761, 2.917], [-3.19, -0.0, 4.88], [-0.001, -0.001, 4.876], [-1.595, 2.76, 4.866], [-0.008, 1.842, 5.507], [-1.594, -0.928, 5.507], [-3.184, 1.846, 5.507], [-4.8, -0.918, 7.465], [-3.179, 1.851, 7.465], [-1.592, -0.936, 7.465], [-1.596, 2.761, 8.147], [-3.19, -0.0, 8.058], [-0.002, -0.0, 8.082], [-3.193, -0.003, 9.982], [-0.005, -0.002, 10.025], [-3.242, 1.793, 10.729], [-1.612, -0.858, 10.728], [-4.725, -0.941, 10.728], [-1.6, 2.758, 10.189], [-1.609, 2.762, 13.159], [-1.611, -0.014, 13.124], [-3.987, 1.388, 13.125], [-4.013, -1.373, 13.124], [-0.82, 4.144, 15.397], [-3.201, 2.756, 15.396], [-0.807, 1.388, 15.396], [-3.205, 0.004, 15.368], [-0.016, 0.004, 17.68], [-0.014, 2.77, 17.668], [-2.401, 1.378, 17.668], [-2.412, -1.382, 17.668], [-1.611, 2.766, 19.95], [-1.607, 0.002, 19.94], [-4.003, -1.381, 19.94], [-4.002, 1.385, 19.941]]}, "structure_relaxed_in_r2scan": {"lattice_angstrom": [[0.0, 5.523, 0.0], [-4.783, -2.761, 0.0], [-1.601, 0.937, 36.26]], "species": ["Zr", "Rh", "Rh", "Rh", "Rh", "Rh", "Rh", "Zr", "Ga", "Ga", "N", "N", "N", "Ga", "Ga", "Ga", "N", "N", "N", "Ga", "Ga", "Ga", "N", "N", "N", "Ga", "Ga", "Ga", "N", "N", "N", "Ga", "Ga", "Ga", "N", "N", "N", "Ga", "Ga", "Ga", "N", "N", "N", "Ga", "Ga", "Ga", "N", "N", "N", "Ga", "Ga", "Ga", "N", "N", "Ga", "Ga", "Ga", "N", "Zr", "Rh", "Rh", "Rh", "Rh", "Rh", "Rh", "Zr", "Zr", "Rh", "Rh", "Rh", "Zr", "Rh", "Rh", "Rh"], "cartesian_positions_angstrom": [[-1.597, -0.925, -14.079], [-3.973, 3.192, -14.032], [-1.616, 1.833, -14.033], [-3.975, 0.477, -14.033], [-3.208, -0.921, -11.794], [-0.78, 0.476, -11.79], [-0.788, 3.2, -11.792], [-3.184, 1.84, -11.631], [-1.596, -0.919, -9.951], [0.006, 1.842, -9.91], [-3.187, 1.841, -8.158], [-1.594, -0.921, -8.07], [0.002, 1.842, -8.042], [-3.182, 0.068, -7.465], [-4.727, 2.723, -7.466], [-1.654, 2.733, -7.466], [-3.187, 0.001, -5.505], [0.0, -0.002, -5.505], [-1.594, 2.762, -5.505], [0.0, 1.841, -4.879], [-1.594, -0.92, -4.875], [-3.188, 1.841, -4.87], [0.0, 1.841, -2.917], [-1.594, -0.92, -2.917], [-3.188, 1.841, -2.917], [-3.188, 0.0, -2.277], [0.0, 0.0, -2.277], [-1.594, 2.761, -2.277], [-3.188, 0.0, -0.32], [0.0, 0.0, -0.32], [-1.594, 2.761, -0.32], [0.0, 1.841, 0.32], [-1.594, -0.92, 0.32], [-3.188, 1.841, 0.32], [0.0, 1.841, 2.277], [-1.594, -0.92, 2.277], [-3.188, 1.841, 2.277], [-3.188, 0.0, 2.917], [0.0, 0.0, 2.917], [-1.594, 2.761, 2.917], [-3.19, -0.001, 4.881], [-0.001, 0.0, 4.876], [-1.596, 2.761, 4.865], [-0.01, 1.842, 5.507], [-1.592, -0.929, 5.507], [-3.185, 1.846, 5.507], [-4.803, -0.918, 7.464], [-3.18, 1.852, 7.464], [-1.591, -0.938, 7.464], [-1.598, 2.76, 8.149], [-3.191, -0.001, 8.059], [-0.003, -0.001, 8.088], [-3.192, -0.002, 9.973], [-0.004, -0.002, 10.032], [-3.241, 1.788, 10.738], [-1.617, -0.857, 10.738], [-4.721, -0.937, 10.738], [-1.6, 2.759, 10.176], [-1.609, 2.759, 13.167], [-1.616, -0.019, 13.128], [-3.989, 1.386, 13.128], [-4.021, -1.385, 13.13], [-0.817, 4.142, 15.393], [-3.199, 2.758, 15.4], [-0.814, 1.385, 15.394], [-3.208, 0.0, 15.357], [-0.014, 0.004, 17.672], [-0.01, 2.767, 17.659], [-2.408, 1.373, 17.661], [-2.409, -1.372, 17.661], [-1.605, 2.765, 19.944], [-1.606, 0.004, 19.94], [-3.998, -1.372, 19.935], [-3.998, 1.389, 19.938]]}}], "notes_on_the_results": {"notes": ["the search could add or remove atoms at the chemical potentials given, as if from a reservoir, and the interface energy includes what that gained; had the two crystals been their only source, with pure elements left over, the same cells would give 1.63 J/m², or less if those elements reacted in turn"]}, "run_times": ["structure search with the learned potential PET-MAD, 2 runs (74 to 130 atoms): 517 to 822 s each on 16 vCPUs (AMD EPYC).", "r²SCAN relaxation in our DFT code (74 atoms): 78 s on 16 vCPUs (AMD EPYC).", "r²SCAN single point in our DFT code (74 atoms): 185 s on 16 vCPUs (AMD EPYC)."]}